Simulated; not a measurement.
{"formula": "Cs3Bi", "space_group": "Fm-3m", "property": "dielectric response", "method": {"name": "r²SCAN perturbation theory for the field, and r²SCAN+rVV10 finite displacements for the vibrations, at 0 K", "program": "dft", "known_error": "In our tests against measurements, in r²SCAN, electronic permittivities of main-group and closed-shell compounds were typically 4% too high (65 crystals), and static ones under 20 were 4% off (85, mostly measured at room temperature)."}, "notes": ["In our tests on crystals that have gaps under 1.5 eV and no Pb or Bi, the electronic permittivity was up to 40% off.", "The indices and the reflectance, at normal incidence, hold well below the gap and above the vibrations, and the polarisability is by Clausius and Mossotti's relation.", "Tensors have x along a and y in the plane of a and b, and a Born tensor is that of the atom at its site's listed position, with a row for each direction of the field. An element's sites are numbered in the structure's order.", "The listed frequencies are harmonic, at Γ and transverse, with each degenerate set given once. Stability away from Γ wasn't calculated.", "The remaining notes are on the crystal's structure and ground state.", "Without spin–orbit coupling, the gap in r²SCAN+rVV10 of a compound of Pb, Bi or Po can be far wider than the real one, as it is in PbTe and Bi₂Te₃.", "With spin–orbit coupling a gap in r²SCAN+rVV10 is usually too narrow, so it needn't be nearer the real one than the gap without."], "caution": "Some of these results are doubtful; see the notes after them.", "values": {"static_permittivity": 16.2, "electronic_permittivity": 7.15, "ionic_permittivity": 9.09, "refractive_index": 2.67, "principal_refractive_indices": [2.673, 2.673, 2.673], "birefringence": 0.0, "reflectance_below_the_gap": 0.208, "electronic_polarisability_Å3_per_formula_unit": 31.4, "static_permittivity_tensor": [[16.2, 0, 0], [0, 16.2, 0], [0, 0, 16.2]], "electronic_permittivity_tensor": [[7.15, 0, 0], [0, 7.15, 0], [0, 0, 7.15]], "born_charges_e": [{"site": "Cs1", "mean": 1.41}, {"site": "Cs2", "mean": 0.8}, {"site": "Bi", "mean": -3.01}], "infrared_active_frequencies_cm-1": [40, 67], "permittivity_that_each_adds": [8.1, 0.99], "other_optical_frequencies_cm-1": [59], "highest_polar_longitudinal_frequency_cm-1": 74}, "structure": {"cell": {"a": 9.218}, "sites": [["Cs", "4a", 0, 0, 0], ["Cs", "8c", 0.25, 0.25, 0.25], ["Bi", "4b", 0.5, 0.5, 0.5]], "relaxed_in": "r²SCAN+rVV10", "starting_structure": "a calculated one from the Materials Project"}, "ground_state": {"method": "r²SCAN+rVV10", "program": "dft", "energy_above_hull_meV_per_atom": 0, "magnetic_order": "none"}, "notes_on_the_results": {"notes": ["The least direct gap is only 1.35 eV in r²SCAN+rVV10, whose gaps are usually too narrow, and spin–orbit coupling is left out, so the electronic permittivity and the figures that follow from it may be far off.", "Of the 9.09 that the ions add to the mean permittivity, 8.10 comes from the vibration at 40 cm⁻¹ (kinetic energy 62% Cs and 38% Bi) and 0.99 from that at 67 cm⁻¹ (73% Cs and 27% Bi). The polar vibrations' mean frequency, weighted by what each adds and taken over inverse squares, is 41 cm⁻¹.", "The lowest optical vibration's kinetic energy is 62% Cs and 38% Bi, and the highest one's 73% Cs and 27% Bi.", "The structure's symmetry forbids piezoelectricity.", "The remaining notes are on the crystal's structure and ground state.", "Learned potentials relaxed some other structures of this formula and put them higher, and DFT didn't calculate them, so one may still be lower."]}, "run_times": {"this_property": ["r²SCAN+rVV10 finite-difference Γ-point phonons with their ground state (4 atoms, 5×5×5 k-mesh): 36 s on 4 vCPUs (Intel Xeon Platinum 8259CL).", "r²SCAN DFPT permittivity and Born charges with their ground state (4 atoms, 5×5×5 k-mesh, further k-points of its own for the field's response): 25 s on 4 vCPUs (AMD EPYC 9R45).", "Together these used 4.1 vCPU-minutes."]}}